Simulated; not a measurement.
{"formula": "Sr3Ta6Si4O26", "space_group": "P-62m", "property": "orbital make-up of the electronic states", "method": {"name": "r²SCAN, with Löwdin's projections of the states", "program": "our DFT code", "known_error": "In our tests on 61 crystals, our DFT code and VASP agreed within 0.05 eV on a centre and 1 point on a share nine times in ten, but another choice of orbitals often changes a share by 10 to 60% of itself, and typically moves a centre by 0.1 eV, or by 0.3 for an early metal's d and 0.7 for a metal's p."}, "notes": ["Our DFT code projects the states on free atoms' orbitals, made orthogonal by Löwdin's method, and our own script averages over energy, so counts and shares are approximate.", "A shell's centre is the mean energy of the middle 80% of its filled states, over all its element's atoms, and its marks are the means around their 10% and 90% points. Its count includes its share of the bonds, so a formally empty shell has one too.", "What a shell has below the lowest energy that is counted, as in the 2s bands of N, O and F, is left out, so its count can be short.", "Energies are from the valence-band top, and states are counted down to −12 eV. A shell may have gaps between its marks, so its centre is a mean and needn't be a level. Weight in a distant band can pull a mark far out, and the centre too.", "The shares of the highest filled and the lowest empty state are means over any states that are degenerate with them. Those within 0.3 eV can differ, since a flatter band nearby can outweigh that state.", "The rest of the states lies in shells that aren't named, such as most elements' outer s, or in no orbital, as between the atoms. Most metals' empty p shells aren't projected on, so their neighbours' counts and shares take in part of that weight.", "The empty d shell of Sr is projected on for the shares, and not for the counts.", "The d shell of Sr is wide enough to take in part of the neighbours' states, so its weight in the filled states can be too high.", "These states are calculated without spin–orbit coupling, which would split Ta 5d.", "The remaining notes are on the crystal's structure and ground state.", "In a wide-gap oxide of Ti, V, Nb, Ta, Mo or W, the gap in r²SCAN is typically 0 to 15% below the measured edge of absorption, by our tests."], "values": {"filled_shells": {"Ta 5d": {"electrons_per_atom": 2.3, "centre_eV": -3.69, "lower_mark_eV": -5.4, "upper_mark_eV": -1.7}, "Si 3p": {"electrons_per_atom": 0.9, "centre_eV": -4.42, "lower_mark_eV": -6.5, "upper_mark_eV": -2.0}, "O 2p": {"electrons_per_atom": 5.0, "centre_eV": -2.44, "lower_mark_eV": -5.3, "upper_mark_eV": -0.5}}, "shares_within_0.3_eV_of_the_valence_band_top_percent": {"O 2p": 98, "Ta 5d": 1, "the rest": 1}, "shares_within_0.3_eV_of_the_conduction_band_bottom_percent": {"Ta 5d": 90, "O 2p": 8, "Si 3p": 1, "the rest": 1}, "shares_of_the_highest_filled_state_percent": {"O 2p": 98, "Ta 5d": 1, "the rest": 1}, "shares_of_the_lowest_empty_state_percent": {"Ta 5d": 92, "O 2p": 6, "the rest": 1}}, "structure": {"cell": {"a": 8.932, "c": 7.633}, "sites": [["Sr", "3f", 0.3993, 0, 0], ["Ta", "6i", 0.7616, 0, 0.255], ["Si", "4h", "1/3", "2/3", 0.2891], ["O", "2d", "1/3", "2/3", 0.5], ["O", "3f", 0.7848, 0, 0], ["O", "3g", 0.713, 0, 0.5], ["O", "6i", 0.187, 0, 0.2713], ["O", "12l", 0.1774, 0.6868, 0.2061]], "relaxed_in": "r²SCAN", "starting_structure": "a measured one from the Crystallography Open Database"}, "ground_state": {"method": "r²SCAN", "program": "our DFT code", "energy_above_hull_meV_per_atom": 5, "magnetic_order": "none"}, "run_times": {"this_property": ["Our DFT code, r²SCAN single point with density of states, 2 runs (39 atoms, 4×4×4 k-mesh, 392-point k-mesh for the density of states): 61 to 72 s each on 16 vCPUs (AMD EPYC).", "Of these, the runs added for the analysis of the shells (methods run: r²SCAN) used 19 vCPU-minutes.", "Of these, the runs added for the analysis of the band edges (methods run: r²SCAN) used 16 vCPU-minutes.", "A calculation may also rest on runs that weren't added for it."]}}